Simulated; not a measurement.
{"formula": "Rb2PbO3", "space_group": "Pnma", "property": "point defect", "of": {"defect": "interstitial H"}, "method": {"name": "DD-RSH-CAM supercell at one k-point, with the atoms held where r²SCAN left them after a search in PBEsol, and corrected for its size", "program": "VASP 6.6.1, with our DFT code for the band gap and the permittivities, and pydefect 0.10.1 for the correction"}, "notes": ["Charges from +1 to −1 were calculated, in a supercell of 48 atoms whose images lie 9.6 Å apart. There, at one mean-value k-point, away from Γ, VASP relaxed twelve defect structures with PBEsol, and then, with r²SCAN, the best at each charge that the defect held. A relaxation stops, often at its first step in the second functional, once it is predicted to gain under 4 meV more in the first or 8 meV in the second, and that gain is counted. One that runs out of steps may have up to 50 meV left. The size correction (after Kumagai and Oba) uses a static permittivity of 7.5 to 12.8 by axis.", "VASP then ran DD-RSH-CAM on three of the defect's structures and on the perfect cell, with the atoms held. Those are the states that were stable in r²SCAN or might become so, and the hybrid hasn't tested any other charge. The valence-band top is the perfect cell's highest level, moved by r²SCAN's step from its k-point to the true top, and the gap of 4.3 eV is DD-RSH-CAM's by our DFT code. These values leave out spin–orbit coupling, which hardly changes the ground state's gap. DD-RSH-CAM's share of exact exchange falls from 100% at short range to 29% at long range, which is the inverse of the crystal's electronic permittivity, and is half way between at 0.4 Å.", "Only its likeliest places were calculated, so a lower one may have been missed. Only the nearest neighbours are listed, so longer bonds may be left out.", "In our tests on nine oxides of Zn, Cd or main-group metals, DD-RSH-CAM's gap was always wider than the measured one, by 0.7 eV on average. So this gap may be too wide, and levels may lie nearer one edge or both than is given.", "The remaining notes are on the crystal's structure and ground state.", "The gap in r²SCAN is typically 20 to 30% too narrow, by our tests."], "caution": "Some of these results are doubtful; see the notes after them.", "values": {"host_band_gap_eV": 4.25, "stable_charges": null, "transition_levels": [{"charges": "+1/-1", "above_valence_band_eV": null, "below_conduction_band_eV": null}]}, "structure": {"cell": {"a": 6.061, "b": 10.911, "c": 7.392}, "sites": [["Rb", "8d", 0.2346, 0.087, 0.1076], ["Pb", "4c", 0.2657, 0.25, 0.6571], ["O", "4c", 0.3376, 0.25, 0.3885], ["O", "8d", 0.0068, 0.1201, 0.7289]], "relaxed_in": "r²SCAN", "starting_structure": "a measured one from the Crystallography Open Database"}, "ground_state": {"method": "r²SCAN", "program": "our DFT code", "energy_above_hull_meV_per_atom": 0, "magnetic_order": "none"}, "notes_on_the_results": {"notes": ["As the Fermi level rises through the gap, the defect's charge seems to go from +1 to −1. (+1/−1) isn't settled: at a charge of 0, the search for a trapped electron found only one that has at most a quarter of its orbital on any one atom, and whose depth this method can't give. Such a carrier can still be a small polaron that one atom shares with its neighbours. By r²SCAN or r²SCAN+rVV10, with the self-interaction taken out, most that we examined had over two thirds of their orbital on seven atoms. Whatever that state's energy, the charges +1 and −1 cross 3.78 eV above the valence-band top and 0.47 eV below the conduction-band bottom, so the donor level is at least that deep. The charge of −1 may not be stable at all, since the state at a charge of 0 may lie lower.", "Counting from the valence-band top, the study from r²SCAN's energies, in HSE06's gap of 2.7 eV, has (+1/−1) unsettled at 2.57 eV. Not all of that study's levels are settled.", "At a charge of +1, it has 1 O at 0.97 Å. At a charge of −1, it has 1 O at 0.98 Å.", "At a charge of −1, DD-RSH-CAM leaves a force of 1.1 eV/Å, net of any in the perfect cell, on an atom, so that state might gain up to some tenths of an eV by relaxing.", "In r²SCAN the lowest state at a charge of −1 came from the proton's own structure, and lies 2.07 eV below the best from the other starting structures. From +1 to that state the H stays bonded to O, and one Pb–O bond lengthens from 2.18 to 2.47 Å."], "on_the_method": {"known_error": "This sort of defect wasn't checked systematically, but donors' levels deeper than 0.1 eV were 0.4 eV from measured ones on average, and anion vacancies' 0.2 eV."}}, "run_times": {"this_property": ["Our DFT code, r²SCAN DFPT permittivity and Born charges with their ground state (24 atoms, 36 k-points, further k-points of its own for the field's response): 4.3 min on 4 vCPUs (Intel Xeon Platinum 8259CL).", "Our DFT code, RPA@r²SCAN dielectric matrix at one q-point with its ground state (24 atoms, 2 k-points, 2,039 empty bands, 150 eV screening cutoff): 53 s on 16 vCPUs (AMD EPYC).", "Our DFT code, DD-RSH-CAM single point (24 atoms, 24 k-points): 90 s on 16 vCPUs (AMD EPYC).", "Our DFT code, DD-RSH-CAM's screened stand-in single point with band energies (24 atoms, 24 k-points, bands at 1 k-point): 3.5 min on 16 vCPUs (Intel Xeon).", "Our DFT code, r²SCAN single point (24 atoms, 24 k-points): 15 s on 4 vCPUs (Intel Xeon).", "Our DFT code, HSE06 single point with band energies (24 atoms, 24 k-points, bands at 1 k-point): 97 s on 16 vCPUs (AMD EPYC).", "Our DFT code, r²SCAN single point with band energies (24 atoms, 54 k-points, bands at 4 k-points): 31 s on 4 vCPUs (Intel Xeon).", "Our DFT code, r²SCAN DFPT Γ-point phonons, permittivity and Born charges with their ground state (24 atoms, 36 k-points, further k-points of its own for the field's response): 3.9 min on 16 vCPUs (Intel Xeon).", "pydefect, finite-size charge corrections, 22 runs: 2 to 5 s each on 4 vCPUs, summing to 65 s.", "Its runs, timed or not, include those on the perfect crystal, and the semilocal search for the defect's structures."]}}